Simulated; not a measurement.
{"formula": "Tl2Pb3HfSe6", "space_group": "C2/m", "property": "electric field gradients and quadrupole couplings", "method": {"name": "r²SCAN+rVV10", "program": "dft", "known_error": "In our tests on 74 crystals, 83 quadrupole couplings of various elements lay typically 10% from the measured ones, and within 25% four times in five, though small ones can be far off."}, "notes": ["The gradients are for atoms at rest. Vzz is the tensor's principal value of largest size. A coupling is the size of eQVzz/h, for the isotope's tabulated quadrupole moment Q (Stone, IAEA, INDC(NDS)-0833, 2021). A site's number counts its element's sites in the structure's order.", "Spin–orbit coupling is left out, which can move the gradients at and beside Tl, Pb and Hf. In our tests it moved some heavy elements' by next to nothing, and Bi's in Bi₂Se₃ by over half.", "We haven't compared a gradient at Tl, Pb1 and Pb2 with measurement, so the known error doesn't cover it.", "The remaining notes are on the crystal's structure and ground state.", "The ground state's two gaps alone don't show whether spin–orbit coupling has inverted the bands.", "Without spin–orbit coupling, the gap in r²SCAN+rVV10 of a compound of Pb, Bi or Po can be far wider than the real one, as it is in PbTe and Bi₂Te₃.", "With spin–orbit coupling a gap in r²SCAN+rVV10 is usually too narrow, unless the bands are inverted, so it needn't be nearer the real one than the gap without."], "caution": "Some of these results are doubtful; see the notes after them.", "values": {"sites": {"Tl": {"Vzz_1e21_V_per_m2": 4.11, "asymmetry": 0.2}, "Pb1": {"Vzz_1e21_V_per_m2": 38.4, "asymmetry": 0.02}, "Pb2": {"Vzz_1e21_V_per_m2": 10.9, "asymmetry": 0.77}, "Hf": {"Vzz_1e21_V_per_m2": 9.43, "asymmetry": 0.11, "Vzz_axis": "towards a neighbouring Se", "isotope": "177Hf", "quadrupole_coupling_size_MHz": 768, "highest_NQR_line_MHz": 164}, "Se1": {"Vzz_1e21_V_per_m2": 3.47, "asymmetry": 0.87}, "Se2": {"Vzz_1e21_V_per_m2": -5.08, "asymmetry": 0.46}}}, "structure": {"cell": {"a": 7.685, "b": 13.283, "c": 7.172, "beta": 110.67}, "sites": [["Tl", "4g", 0, 0.171, 0], ["Pb", "2c", 0, 0, 0.5], ["Pb", "4h", 0, 0.3402, 0.5], ["Hf", "2b", 0, 0.5, 0], ["Se", "4i", 0.2882, 0, 0.2398], ["Se", "8j", 0.2225, 0.3573, 0.2328]], "relaxed_in": "r²SCAN+rVV10", "starting_structure": "a calculated one from the Alexandria database"}, "ground_state": {"method": "r²SCAN+rVV10", "program": "dft", "energy_above_hull_meV_per_atom": 48, "magnetic_order": "none"}, "notes_on_the_results": {"notes": ["Where the asymmetry is near 1, Vzz's sign and axis say little."]}, "run_times": {"this_property": ["r²SCAN+rVV10 single point with electric field gradients (12 atoms, 120 k-points): 14 s on 16 vCPUs (Intel Xeon)."]}}